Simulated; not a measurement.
{"formula": "Ba2CuP2", "space_group": "C2/m", "property": "electric field gradients and quadrupole couplings", "method": {"name": "r²SCAN+rVV10", "program": "dft", "known_error": "In our tests on 74 crystals, 83 quadrupole couplings of various elements lay typically 10% from the measured ones, and within 25% four times in five, though small ones can be far off."}, "notes": ["The gradients are for atoms at rest. Vzz is the tensor's principal value of largest size. A coupling is the size of eQVzz/h, for the isotope's tabulated quadrupole moment Q (Stone, IAEA, INDC(NDS)-0833, 2021). A site's number counts its element's sites in the structure's order."], "caution": "The crystal's structure or ground state is in some doubt; see the notes after the results.", "structure": {"cell": {"a": 11.561, "b": 4.235, "c": 10.975, "beta": 107.37}, "sites": [["Ba", "4i", 0.0891, 0, 0.4069], ["Ba", "4i", 0.2991, 0, 0.8548], ["Cu", "4i", 0.4296, 0, 0.1702], ["P", "4i", 0.0374, 0, 0.9141], ["P", "4i", 0.3567, 0, 0.347]], "relaxed_in": "r²SCAN+rVV10", "starting_structure": "a calculated one from the Alexandria database"}, "values": {"sites": {"Ba1": {"Vzz_1e21_V_per_m2": -10.8, "asymmetry": 0.17, "isotope": "137Ba", "quadrupole_coupling_size_MHz": 61.7, "highest_NQR_line_MHz": 31.0}, "Ba2": {"Vzz_1e21_V_per_m2": 10.2, "asymmetry": 0.78, "isotope": "137Ba", "quadrupole_coupling_size_MHz": 58.2, "highest_NQR_line_MHz": 31.9}, "Cu": {"Vzz_1e21_V_per_m2": 10.3, "asymmetry": 0.21, "Vzz_axis": "at 90° to its shortest bond (to P)", "isotope": "63Cu", "quadrupole_coupling_size_MHz": 54.9, "highest_NQR_line_MHz": 27.7}, "P1": {"Vzz_1e21_V_per_m2": 8.9, "asymmetry": 0.45}, "P2": {"Vzz_1e21_V_per_m2": 3.25, "asymmetry": 0.69}}}, "ground_state": {"method": "r²SCAN+rVV10", "program": "dft", "energy_above_hull_meV_per_atom": 27, "magnetic_order": "none"}, "notes_on_the_results": {"notes": ["By Löwdin's projections, Cu's d orbitals hold 9.74 electrons, and dxy + dx²−y² − (dxz + dyz)/2 − dz² is −0.03, with z along the axis of Vzz. These counts move charge from anions to cations, so they compare only between sites with like neighbours, and to about 0.03 electron. A positive imbalance makes Vzz more positive, but uneven p orbitals, which aren't counted, often outweigh it.", "At Ba1, Ba2, P1 and P2, a coarser mesh of k-points may change the gradient by up to a quarter, or by 0.04 × 10²¹ V/m² where it is small.", "The remaining notes are on the crystal's structure and ground state.", "The ground state's bands, in r²SCAN+rVV10, touch or overlap only slightly, and that functional can close a real gap."]}, "run_times": {"this_property": ["r²SCAN+rVV10 single point with electric field gradients, 2 runs (10 atoms): 24 s (768 k-points) and 37 s (1,600 k-points) on 16 vCPUs (AMD EPYC).", "r²SCAN+rVV10 single point (10 atoms, 384 k-points): 22 s on 16 vCPUs (AMD EPYC).", "Together these used 22 vCPU-minutes."]}}